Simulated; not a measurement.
{"formula": "La3Rh2Pd2Ge4", "space_group": "Immm", "property": "relaxed structure and formation energy", "method": {"name": "r²SCAN", "program": "dft", "known_error": "On alloys and other crystals with few anions or none in our tests, it missed measured formation enthalpies by 0.05 eV per atom and volumes by 1.5% on average. Its competing phases and elements may have used any of our builds. Put on one zero, their energies agreed within 0.13 meV per atom in nine of ten, but about one magnetic run in fifty ended in another state."}, "notes": ["A learned potential took the relaxation's first steps, and DFT finished it. No distortion of lower symmetry was looked for, except any that an order of spins or orbitals brings, so the crystal may be unstable against one.", "The hull is built from a list of measured and predicted phases of these elements, in the same method. Most of those were relaxed by a learned potential and then loosely by DFT, which in a few left the potential's cell as it was.", "In our tests the cohesive energies of 22 transition metals missed by 0.4 eV per atom on average, and a compound carries its elements' errors in proportion.", "The states at the Fermi level are averaged over about 0.1 eV.", "A label such as La1 counts that element's sites, in the structure's order.", "The formation energy is relative to double hcp La, fcc Rh, fcc Pd (ferromagnetic in r²SCAN, unlike the real metal; the moments lower that metal by about 10 meV per Pd atom) and diamond Ge."], "values": {"formation_energy_eV_per_atom": -0.941, "energy_above_hull_meV_per_atom": 76, "cohesive_energy_eV_per_atom": 5.16, "band_gap_eV": 0.0, "states_at_fermi_level_per_eV_per_atom": 0.6, "unenhanced_sommerfeld_coefficient_mJ_per_K2_per_mol_of_atoms": 1.41, "density_g_per_cm3": 8.11, "volume_Å3_per_atom": 20.97, "magnetic_order": "none", "dimensions_of_bonding": 3, "is_polar": false, "nearest_neighbours_Å": {"Rh–Ge": 2.46, "Pd–Ge": 2.51, "La–Ge": 3.19, "La–Rh": 3.24}, "neighbours": {"La1": "4 Rh at 3.27 Å and 8 Ge at 3.27 Å", "La2": "6 Ge (2 at 3.19 and 4 at 3.29 Å), 4 Rh at 3.24 Å and 4 Pd (2 at 3.41 and 2 at 3.43 Å)", "Rh": "3 Ge (1 at 2.46 and 2 at 2.48 Å) and 6 La (4 at 3.24 and 2 at 3.27 Å)", "Pd": "4 Ge (2 at 2.51 and 2 at 2.57 Å), 4 Pd at 3.02 Å and 4 La (2 at 3.41 and 2 at 3.43 Å)", "Ge1": "2 Rh at 2.48 Å, 1 Ge at 2.51 Å and 6 La (2 at 3.19 and 4 at 3.27 Å)", "Ge2": "1 Rh at 2.46 Å, 4 Pd (2 at 2.51 and 2 at 2.57 Å) and 4 La at 3.29 Å"}, "lowest_mixture_of_other_formulas": [{"formula": "LaPdGe", "space_group": "Pnma", "share_of_atoms": 0.545, "formation_energy_eV_per_atom": -1.019, "structure_is_by_analogy": true}, {"formula": "LaRh2Ge2", "space_group": "I4/mmm", "share_of_atoms": 0.455, "formation_energy_eV_per_atom": -0.967, "structure_is_from": "the Materials Project"}], "energy_above_that_mixture_meV_per_atom": 54}, "structure": {"cell": {"a": 4.239, "b": 4.312, "c": 25.237}, "sites": [["La", "2a", 0, 0, 0], ["La", "4j", 0.5, 0, 0.3557], ["Rh", "4j", 0.5, 0, 0.0986], ["Pd", "4i", 0, 0, 0.2489], ["Ge", "4i", 0, 0, 0.4503], ["Ge", "4j", 0.5, 0, 0.1958]], "relaxed_in": "r²SCAN", "before_relaxation": {"source": "a calculated one from the Open Quantum Materials Database", "space_group": "Immm", "cell": {"a": 4.23, "b": 4.342, "c": 25.396}, "sites": [["La", "2a", 0, 0, 0], ["La", "4j", 0.5, 0, 0.3558], ["Rh", "4j", 0.5, 0, 0.0985], ["Pd", "4i", 0, 0, 0.2495], ["Ge", "4i", 0, 0, 0.4502], ["Ge", "4j", 0.5, 0, 0.1958]]}}, "notes_on_the_results": {"notes": ["The crystal lies 76 meV per atom above another structure of this formula, one from OQMD in space group Immm too but with its atoms arranged differently. That structure has a formation energy of −1.017 eV per atom and 20.8 Å³ per atom, and is listed with 11 atoms in its primitive cell. On its own mesh of k-points, that structure's gap is zero in r²SCAN.", "No lower state came from starting with parallel or opposed spins."]}, "run_times": {"relaxation_and_ground_state": ["The learned potential PET-MAD, first guess at the structure, which DFT may not use (11 atoms): 11 s on 4 vCPUs (AMD EPYC).", "r²SCAN single point, 8 runs (11 atoms): from 17 s (144 k-points, light settings) to 42 s (144 k-points, spin-polarised, light settings) on 4 vCPUs (Intel Xeon), summing to 3.6 min.", "r²SCAN single point, 4 runs (22 atoms, spin-polarised, light settings): from 30 s (100 k-points) to 37 s (72 k-points) on 16 vCPUs (Intel Xeon), summing to 2.1 min.", "r²SCAN relaxation (11 atoms, 200 k-points, 5 steps): 25 s on 16 vCPUs (Intel Xeon).", "r²SCAN single point with band energies (11 atoms, 200 k-points, bands at 174 k-points): 24 s on 16 vCPUs (Intel Xeon).", "Together these used 63 vCPU-minutes."]}}